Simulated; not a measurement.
{"formula": "LiBH4", "space_group": "P6_3mc", "property": "relaxed structure and formation energy", "method": {"name": "r²SCAN", "program": "dft", "known_error": "On compounds other than oxides and halides in our tests, it missed measured formation enthalpies by 0.06 eV per atom and volumes by 1.6% on average. Its competing phases and elements may have used any of our builds. Put on one zero, their energies agreed within 0.13 meV per atom in nine of ten, but about one magnetic run in fifty ended in another state."}, "notes": ["The hull is built from a list of measured and predicted phases of these elements, in the same method. Most of those were relaxed by a learned potential and then loosely by DFT, which in a few left the potential's cell as it was.", "The formation energy leaves out zero-point energy, which matters with so much hydrogen.", "A label such as H1 counts that element's sites, in the structure's order.", "The formation energy is relative to bcc Li, α-rhombohedral B and H₂ molecules.", "A real form can lie above another if it is made at high pressure or temperature. DFT can also misrank two forms, as r²SCAN puts rutile above anatase, and hcp Co above bcc.", "The gap in r²SCAN is typically 20 to 30% too narrow, by our tests."], "caution": "Some of these results are doubtful; see the notes after them.", "structure": {"cell": {"a": 4.186, "c": 7.231}, "sites": [["Li", "2b", "1/3", "2/3", 0], ["B", "2b", "1/3", "2/3", 0.5719], ["H", "2b", "1/3", "2/3", 0.7395], ["H", "6c", 0.1757, 0.8243, 0.5149]], "relaxed_in": "r²SCAN", "before_relaxation": {"source": "a calculated one from the Materials Project", "space_group": "P6_3mc", "cell": {"a": 4.18, "c": 6.71}, "sites": [["Li", "2b", "1/3", "2/3", 0], ["B", "2b", "1/3", "2/3", 0.4481], ["H", "2b", "1/3", "2/3", 0.6296], ["H", "6c", 0.1747, 0.8253, 0.3876]]}}, "values": {"formation_energy_eV_per_atom": -0.338, "energy_above_hull_meV_per_atom": 35, "cohesive_energy_eV_per_atom": 3.19, "band_gap_eV": 7.31, "gap_is_direct": false, "least_direct_gap_eV": 7.67, "density_g_per_cm3": 0.66, "volume_Å3_per_atom": 9.14, "magnetic_order": "none", "dimensions_of_bonding": 3, "is_polar": true, "nearest_neighbours_Å": {"B–H": 1.21, "Li–H": 1.88}, "neighbours": {"Li": "7 H (1 at 1.88 and 6 at 2.10 Å)", "B": "4 H (1 at 1.21 and 3 at 1.22 Å)", "H1": "1 B at 1.21 Å and 1 Li at 1.88 Å", "H2": "1 B at 1.22 Å and 2 Li at 2.10 Å"}, "lowest_mixture_of_other_formulas": [{"formula": "LiBH3", "space_group": "C2/m", "share_of_atoms": 0.833, "formation_energy_eV_per_atom": -0.373, "structure_is_from": "Alexandria"}, {"formula": "H2", "share_of_atoms": 0.167}], "energy_above_that_mixture_meV_per_atom": -27}, "measured": ["The measured melting point is 553 K, by differential scanning calorimetry (quoted by El Kharbachi et al., Calphad, 2012).", "The measured heat of fusion is 1.26 kJ per mole of atoms (quoted by Ohba et al., arXiv:cond-mat/0606228, 2006).", "The measured activation energy for migration of its Li atoms is 0.53 eV, of conduction, which may include making defects (quoted by Pan et al., Advanced Science, 2026).", "Measured on LiBH4 (Pnma): density 0.666 g/cm³.", "Measured on LiBH4 (Pnma): density 660 kg/m³ (298 K).", "Measured on LiBH4 (phase not stated): density 0.66 g/cm³ (298 K, orthorhombic).", "Measured on LiBH4 (Pnma): formation enthalpy -190.8 kJ/mol (298 K).", "Measured on LiBH4 (Pnma): formation enthalpy -190 kJ/mol, or -0.329 eV per atom (at 298 K, by solution calorimetry).", "Measured on LiBH4 (Pnma): formation enthalpy -186.6 kJ/mol (298 K)."], "notes_on_the_results": {"notes": ["DFT reaches this structure both by itself and after a learned potential has taken the relaxation's first steps. No distortion of lower symmetry was looked for, except any that an order of spins or orbitals brings, so the crystal may be unstable against one.", "The crystal's relaxation moved far from the starting structure.", "Through its 7 H, Li shares edges with 3 B, and corners with 6 Li and 1 B. Through its 4 H, B shares edges with 3 Li, and a corner with 1 Li.", "The crystal lies 35 meV per atom above another structure of this formula, one from the Materials Project in space group Pnma. That structure has a formation energy of −0.373 eV per atom and 8.7 Å³ per atom, and is listed with 24 atoms in its primitive cell. On its own mesh of k-points, that structure's gap is 6.9 eV in r²SCAN. The Materials Project or the COD lists a sample in that space group.", "The relaxed crystal is itself among the listed phases, one from the Materials Project, and the Materials Project or the COD lists a sample in its space group.", "No moments survive from a start with parallel spins.", "The band gap is indirect, from a point near k = (0.03, 0, 0) to a point near k = (0.5, 0, 0.22). The least direct gap lies at Γ. Here k is in the reciprocal axes of the conventional cell."]}, "run_times": {"relaxation_and_ground_state": ["r²SCAN single point, 3 runs (12 atoms): from 9 s (144 k-points, spin-polarised) to 9 s (405 k-points) on 4 vCPUs (AMD EPYC), summing to 27 s.", "r²SCAN relaxation, 3 runs (12 atoms): from 4 s (75 k-points, 2 steps) to 9 s (75 k-points, 9 steps) on 4 vCPUs (AMD EPYC), summing to 22 s.", "r²SCAN single point with band energies, 3 runs (12 atoms, 144 k-points): from 7 s (bands at 13 k-points) to 10 s (bands at 65 k-points) on 4 vCPUs (AMD EPYC), summing to 24 s.", "Together these used 4.9 vCPU-minutes."]}}